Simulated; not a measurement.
{"formula": "CsAuI3", "space_group": "I4/mmm", "property": "Mössbauer parameters", "of": {"nucleus": "197Au"}, "method": {"name": "r²SCAN+rVV10", "program": "dft", "known_error": "Those of linear gold(I) were 11 to 38% too small, and those of square-planar gold(III) up to 1.9 mm/s off, most of all where the measured one is near zero."}, "notes": ["Spin–orbit coupling is left out, which can move the gradients at and beside Au and I. In our tests it moved some heavy elements' by next to nothing, and Bi's in Bi₂Se₃ by over half."], "caution": "The crystal's structure or ground state is in some doubt; see the notes after the results.", "values": {"sites": {"Au1": {"isomer_shift_mm_per_s": null, "quadrupole_splitting_mm_per_s": -3.36, "Vzz_1e21_V_per_m2": -31.7, "asymmetry": 0, "Vzz_axis": "along c (towards a neighbouring I)"}, "Au2": {"isomer_shift_mm_per_s": null, "quadrupole_splitting_mm_per_s": 1.17, "Vzz_1e21_V_per_m2": 11.0, "asymmetry": 0, "Vzz_axis": "along c"}}}, "structure": {"cell": {"a": 8.216, "c": 11.992}, "sites": [["Cs", "4d", 0, 0.5, 0.25], ["Au", "2a", 0, 0, 0], ["Au", "2b", 0, 0, 0.5], ["I", "4e", 0, 0, 0.2183], ["I", "8h", 0.2689, 0.2689, 0]], "relaxed_in": "r²SCAN+rVV10", "starting_structure": "a measured one from the Crystallography Open Database"}, "ground_state": {"method": "r²SCAN+rVV10", "program": "dft", "energy_above_hull_meV_per_atom": 0, "magnetic_order": "none"}, "notes_on_the_results": {"notes": ["The parameters are for atoms at rest. Velocities are for the γ ray of 77.3 keV. The splitting has the sign of eQVzz, for the ground level's tabulated quadrupole moment Q of +547 mb (Stone, IAEA, INDC(NDS)-0833, 2021). A site's number counts its element's sites in the structure's order.", "At Au1 the isomer shift comes out as +0.58 mm/s.", "At Au2 the isomer shift comes out as +0.71 mm/s.", "By Löwdin's projections in the DFT code, Au1's d orbitals hold 9.69 electrons, and dxy + dx²−y² − (dxz + dyz)/2 − dz² is +0.15, with z along the axis of Vzz; Au2's d orbitals hold 9.57 electrons, and dxy + dx²−y² − (dxz + dyz)/2 − dz² is −0.31, with z along the axis of Vzz. These counts move charge from anions to cations, so they compare only between sites with like neighbours, and to about 0.03 electron. A positive imbalance makes Vzz more positive, but uneven p orbitals, which aren't counted, often outweigh it.", "The isomer shift is against a source in Pt, from the density at the nucleus by a straight line that is fitted to the measured shifts of 12 sites. It misses those by nearly a fifth of their range, so the shift isn't given as a value.", "The remaining notes are on the crystal's structure and ground state.", "Only estimates put some other structures of this formula higher, so one may still be lower. They rest partly on a stored DFT result in the DFT code's r²SCAN, shifted by a fit to the scale of the DFT code's r²SCAN+rVV10, and partly on a structure that a learned potential relaxed, and DFT didn't.", "In our tests on compounds of Rh, Ir, Pd, Pt or Au with oxygen or a halogen, so narrow a gap in r²SCAN+rVV10 was typically 45 to 65% narrower than HSE06's, which may itself be too wide."]}, "run_times": {"this_property": ["r²SCAN+rVV10 single point with electric field gradients (10 atoms, 5×5×5 k-mesh): 58 s on 4 vCPUs (Intel Xeon).", "r²SCAN+rVV10 single point (10 atoms, 5×5×5 k-mesh): 37 s on 4 vCPUs (AMD EPYC).", "Together these used 6.3 vCPU-minutes."]}}